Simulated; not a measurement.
{"formula": "ScHf4Co5", "space_group": "P4/mmm", "property": "relaxed structure and formation energy", "method": {"name": "r²SCAN", "program": "dft", "known_error": "On magnetic metals in our tests, it missed measured formation enthalpies by 0.08 eV per atom and volumes by 2% on average. Its competing phases and elements may have used any of our builds. Put on one zero, their energies agreed within 0.13 meV per atom in nine of ten, but about one magnetic run in fifty ended in another state."}, "notes": ["A learned potential took the relaxation's first steps, and DFT finished it. No distortion of lower symmetry was looked for, except any that an order of spins or orbitals brings, so the crystal may be unstable against one.", "The values with spin–orbit coupling rest on a further run, with no atom moved and the spins started along c. All the others leave it out.", "The hull is built from a list of measured and predicted phases of these elements, in the same method. Most of those were relaxed by a learned potential and then loosely by DFT, which in a few left the potential's cell as it was.", "In our tests the cohesive energies of 22 transition metals missed by 0.4 eV per atom on average, and a compound carries its elements' errors in proportion.", "The states at the Fermi level are averaged over about 0.1 eV.", "A label such as Hf1 counts that element's sites, in the structure's order.", "The formation energy is relative to hcp Sc (ferromagnetic in r²SCAN, unlike the real metal; the moments lower that metal by about 40 meV per Sc atom), hcp Hf and ferromagnetic fcc Co (lower in r²SCAN than its usual form).", "Our list of phases has no other structure of this formula, so none was compared.", "r²SCAN puts the magnetic metals Cr, Fe and Co too low in energy beside many of their compounds, so one that has been made can seem unstable, most of all where that element is among its competing phases. In our tests, the formation energies of CoSb, Co₂P, Zr₂Co, HfCo₂, FeGe, FeSi and Cr₃Si lay about 0.1 to 0.2 eV per atom above measured ones, but those of Pt's alloys with Cr or Fe (CrPt₃, FePt, FePt₃ and Fe₃Pt) lay about as far below.", "r²SCAN can give a metal moments that are too large, or that the real one lacks, and can choose the wrong order."], "values": {"formation_energy_eV_per_atom": -0.405, "energy_above_hull_meV_per_atom": 3, "cohesive_energy_eV_per_atom": 5.72, "band_gap_eV": 0.0, "states_at_fermi_level_per_eV_per_atom": 0.36, "unenhanced_sommerfeld_coefficient_mJ_per_K2_per_mol_of_atoms": 0.86, "density_g_per_cm3": 11.02, "volume_Å3_per_atom": 15.88, "magnetic_order": "ferromagnetic", "kind_of_order_is_decided_in_this_method": true, "net_moment_μB_per_formula_unit": 4.08, "formation_energy_with_spin_orbit_eV_per_atom": -0.413, "band_gap_with_spin_orbit_eV": 0.0, "states_at_fermi_level_with_spin_orbit_per_eV_per_atom": 0.36, "dimensions_of_bonding": 3, "is_polar": false, "nearest_neighbours_Å": {"Hf–Co": 2.69, "Sc–Co": 2.79}, "neighbours": {"Sc": "8 Co at 2.79 Å, 2 Hf at 3.15 Å and 4 Sc at 3.17 Å", "Hf1": "8 Co (4 at 2.69 and 4 at 2.76 Å), 1 Sc at 3.15 Å and 5 Hf (4 at 3.17 and 1 at 3.18 Å)", "Hf2": "8 Co (4 at 2.73 and 4 at 2.74 Å) and 6 Hf (5 at 3.17 and 1 at 3.18 Å)", "Co1": "8 Hf at 2.74 Å and 6 Co (2 at 3.15 and 4 at 3.17 Å)", "Co2": "4 Hf at 2.69 Å, 4 Sc at 2.79 Å and 5 Co (1 at 3.10 and 4 at 3.17 Å)", "Co3": "8 Hf (4 at 2.73 and 4 at 2.76 Å) and 6 Co (1 at 3.10, 1 at 3.15 and 4 at 3.17 Å)"}, "lowest_mixture_of_other_formulas": [{"formula": "ScHf5Co6", "space_group": "Immm", "share_of_atoms": 0.6, "formation_energy_eV_per_atom": -0.409, "structure_is_by_analogy": true}, {"formula": "ScHf3Co4", "space_group": "Pmmm", "share_of_atoms": 0.4, "formation_energy_eV_per_atom": -0.405, "structure_is_from": "Alexandria"}], "energy_above_that_mixture_meV_per_atom": 3}, "structure": {"cell": {"a": 3.167, "c": 15.832}, "sites": [["Sc", "1a", 0, 0, 0], ["Hf", "2g", 0, 0, 0.1988], ["Hf", "2g", 0, 0, 0.3997], ["Co", "1d", 0.5, 0.5, 0.5], ["Co", "2h", 0.5, 0.5, 0.105], ["Co", "2h", 0.5, 0.5, 0.3011]], "relaxed_in": "r²SCAN", "before_relaxation": {"source": "a calculated one from the Alexandria database", "space_group": "P4/mmm", "cell": {"a": 3.158, "c": 15.761}, "sites": [["Sc", "1a", 0, 0, 0], ["Hf", "2g", 0, 0, 0.1987], ["Hf", "2g", 0, 0, 0.3998], ["Co", "1d", 0.5, 0.5, 0.5], ["Co", "2h", 0.5, 0.5, 0.1049], ["Co", "2h", 0.5, 0.5, 0.3004]]}}, "notes_on_the_results": {"notes": ["The relaxed crystal is itself among the listed phases, one from Alexandria."]}, "run_times": {"relaxation_and_ground_state": ["The learned potential PET-OMat, first guess at the structure, which DFT may not use (10 atoms): 8 s on 4 vCPUs (Intel Xeon).", "r²SCAN single point, 9 runs (10 atoms): from 13 s (50 k-points, spin-polarised) to 39 s (392 k-points, spin-polarised, light settings) on 4 vCPUs (AMD EPYC), summing to 3.9 min.", "r²SCAN single point, 23 runs (spin-polarised): from 12 s (20 atoms, 196 k-points, light settings) to 2.0 min (40 atoms, 128 k-points, light settings) on 16 vCPUs (AMD EPYC), summing to 12 min.", "r²SCAN relaxation, 3 runs (spin-polarised): from 17 s (10 atoms, 288 k-points, 4 steps) to 59 s (20 atoms, 120 k-points, 5 steps) on 16 vCPUs (AMD EPYC), summing to 94 s.", "r²SCAN single point with band energies (10 atoms, 576 k-points, bands at 162 k-points, spin-polarised): 32 s on 16 vCPUs (AMD EPYC).", "r²SCAN single point with density of states (10 atoms, 162 k-points, 1,296-point k-mesh for the density of states, spin-polarised): 20 s on 16 vCPUs (AMD EPYC).", "r²SCAN+SOC single point with density of states (10 atoms, 162 k-points, 1,296-point k-mesh for the density of states): 49 s on 16 vCPUs (AMD EPYC).", "Together these used 4.5 vCPU-hours."]}}